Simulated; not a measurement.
{"formula": "RbK(BH4)2", "space_group": "R-3m", "property": "electric field gradients and quadrupole couplings", "method": {"name": "r²SCAN", "program": "dft", "known_error": "In our tests on 74 crystals, 83 quadrupole couplings of various elements lay typically 10% from the measured ones, and within 25% four times in five, though small ones can be far off."}, "notes": ["The gradients are for atoms at rest. Vzz is the tensor's principal value of largest size. A coupling is the size of eQVzz/h, for the isotope's tabulated quadrupole moment Q (Stone, IAEA, INDC(NDS)-0833, 2021). A site's number counts its element's sites in the structure's order.", "Our tests had no ²H.", "The remaining notes are on the crystal's structure and ground state.", "The gap in r²SCAN is typically 20 to 30% too narrow, by our tests."], "structure": {"cell": {"a": 4.841, "c": 22.792}, "sites": [["Rb", "3a", 0, 0, 0], ["K", "3b", 0, 0, 0.5], ["B", "6c", 0, 0, 0.2447], ["H", "6c", 0, 0, 0.1909], ["H", "18h", 0.1375, 0.8625, 0.2628]], "relaxed_in": "r²SCAN", "starting_structure": "a calculated one, made by putting other elements into a structure from the Materials Project or the Crystallography Open Database and relaxing it with the learned potential PET-OMat"}, "values": {"sites": {"Rb": {"Vzz_1e21_V_per_m2": 0.58, "asymmetry": 0.0, "isotope": "87Rb", "quadrupole_coupling_size_MHz": 1.88, "highest_NQR_line_MHz": 0.941}, "K": {"Vzz_1e21_V_per_m2": -0.106, "asymmetry": 0.0, "isotope": "39K", "quadrupole_coupling_size_MHz": 0.155, "highest_NQR_line_MHz": 0.077}, "B": {"Vzz_1e21_V_per_m2": -0.045, "asymmetry": 0.0, "Vzz_axis": "along c (towards a neighbouring H)", "isotope": "11B", "quadrupole_coupling_size_MHz": 0.045, "highest_NQR_line_MHz": 0.022}, "H1": {"Vzz_1e21_V_per_m2": 1.79, "asymmetry": 0.0, "isotope": "2H", "quadrupole_coupling_size_MHz": 0.124, "highest_NQR_line_MHz": 0.093}, "H2": {"Vzz_1e21_V_per_m2": 1.79, "asymmetry": 0.01, "isotope": "2H", "quadrupole_coupling_size_MHz": 0.124, "highest_NQR_line_MHz": 0.093}}}, "ground_state": {"method": "r²SCAN", "program": "dft", "energy_above_hull_meV_per_atom": 1, "magnetic_order": "none"}, "notes_on_the_results": {"notes": ["By Löwdin's projections, B's p orbital along the axis of Vzz holds 0.96 electrons, and the two across it 0.95 each on average. These counts move charge from anions to cations, so they compare only between sites with like neighbours, and to about 0.03 electron. In our tests an imbalance of under 0.2 electron followed the gradient poorly."]}, "run_times": {"this_property": ["r²SCAN single point with electric field gradients (12 atoms, 256 k-points): 8 s on 4 vCPUs (Intel Xeon).", "r²SCAN single point (12 atoms, 256 k-points): 9 s on 4 vCPUs (Intel Xeon).", "Together these used 68 vCPU-seconds."]}}